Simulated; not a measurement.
{"property": "adsorption energy", "adsorbate": "SF4", "adsorbate_name": "sulfur tetrafluoride", "adsorbate_formula": "F4S", "surface": "amorphous SiO₂ with 4.1 OH per nm²", "series": ["Adsorption of fluorinating gases on amorphous SiO₂ with 4.1 OH per nm², changing the gas", "Adsorption of compounds of S on amorphous SiO₂ with 4.1 OH per nm², changing the ligands", "Adsorption of the compounds MF4 on amorphous SiO₂ with 4.1 OH per nm², changing the central atom M", "Adsorption of SF4 on hydroxylated amorphous oxides, changing the oxide", "Adsorption of SF4 on hydroxylated SiO₂, changing its form and face", "Adsorption of SF4 on the metals, nitrides and oxides that meet in selective deposition, changing the surface"], "definition": "The energy of the slab with one adsorbate, less those of the relaxed clean slab and the free adsorbate, so that a negative one means binding. It has no zero-point, thermal or spin–orbit term.", "method": "Plane-wave PAW DFT, with a dipole correction and Gaussian smearing of 0.01 eV, extrapolated to none. r²SCAN+rVV10 relaxed the slabs at a cutoff of 570 eV with the Γ point. rev-vdW-DF2, RPBE-D3, HSE06-D3 and ωB97M-V are self-consistent single points on those structures, at 510 eV (570 for ωB97M-V). D3 is the dftd3 library's, with zero damping for RPBE and Becke–Johnson damping for HSE06. The free adsorbate is in a box, at Γ. The DFT code's cutoffs are the middle of a smooth edge, and its single points have its search for lower electronic states. The slab's runs have no spin, and that with the adsorbate was tested for a magnetic state.", "slab": "The slab was cut from a glass that the learned potential PET-MAD-S 1.6 quenched from the melt, and that r²SCAN+rVV10 relaxed to zero stress. Its lower part is held, and the cut bonds there are capped with H or OH. That potential chose which silanols to condense, and annealed the top, and r²SCAN+rVV10 then chose among several forms. Its cell has 60 O, 29 Si and 12 H, and one adsorbate on one side, which is 0.69 per nm².", "search": "The learned potential PET-MAD with D3 and another learned potential proposed poses from 208 starts and 48 further moves. DFT took a few steps in 10 trials, and went on to relax 4. The search was for the whole molecule, and didn't look for its reactions, whose products may lie much lower. Starts were put in contact, so a barrier may lie between the gas and a structure here.", "known_errors": "Against 14 measured energies of small molecules on hydroxylated silica, r²SCAN+rVV10 failed our check. It missed them by 0.51 eV on average (95% of their mean), mostly binding too strongly, and changes between like cases by 0.30 eV (326%). The other methods' errors in the energies were 83% in rev-vdW-DF2, 78% in RPBE-D3, 101% in HSE06-D3 and 93% in ωB97M-V. All but one of those cases set a powder against the best site of a small patch of glass, which has deep hollows and strained Si. They leave out additions across a Si–O bond, by a rule made after the first results. On quartz, the one crystal, r²SCAN+rVV10's error was 5%. None of those adsorbates had F. In 76 adsorptions of molecules on silicon and, less often, its oxide and nitride, mostly weak ones, the mean differences from our values corrected to CCSD(T) were 8% (0.05 eV) for r²SCAN+rVV10, 10% for rev-vdW-DF2, 12% for ωB97M-V, 15% for RPBE-D3 and 17% for HSE06-D3. In 70 random cases, two searches that were at least as thorough as this one differed by over 0.05 eV in five (by up to 1.2 eV, or about 50%), and in a sixth only one of them found a minimum with the molecule whole. So a lower structure is missed in a few per cent or more. In 25 cases, 1.3 to 2 times the area moved the energy by 0.02 eV on average (1%), and 0.19 at most. In 27 cases on nine crystalline faces, a slab half as thick again moved it by 0.01 eV on average (1%) and 0.08 at most, but on rutile TiO₂(110) the thickness moved it by up to 0.3 eV (12%). ", "notes": ["This is one patch of 1.5 nm² of one glass, whose sites differ from each other and from other patches'. It has strained small rings, and hollows about 5 Å deep.", "The energies here count from a higher, metastable form."], "adsorption_energy_eV": {"r²SCAN+rVV10": -0.64, "rev-vdW-DF2": -0.55, "RPBE-D3": -0.49, "HSE06-D3": -0.58, "ωB97M-V": -0.61}, "agreement": "The 5 functionals agree on the sign. They span 0.15 eV, or 23% of r²SCAN+rVV10's value.", "log10_of_the_desorption_rate_per_s": {"about": "Only an estimate, which takes the binding energy for the barrier. Its prefactor of 1e16 per second is assumed, and could be off by two or three powers of ten. Each 0.1 eV of error in the energy is about another, and r²SCAN+rVV10 mostly binds too strongly, so the true rate is probably higher, and may lie outside the range. A reaction may come first.", "150 °C": {"r²SCAN+rVV10": 8, "range_over_the_functionals": [8, 10]}, "300 °C": {"r²SCAN+rVV10": 10, "range_over_the_functionals": [10, 12]}}, "in_r²SCAN+rVV10": {"geometry": {"about": "A bond here is a distance within 0.4 Å of the sum of two covalent radii, or 0.3 Å with H.", "binding": "No atom of it is within bonding distance of the surface. It accepts 1 hydrogen bond.", "hydrogen_bonds_ang": [{"surface O–H···F": 1.79}], "height_of_its_lowest_F_over_the_outermost_O_ang": -0.96, "its_most_changed_bonds_free_and_adsorbed_ang": {"S–F": [[1.663, 1.748], [1.662, 1.643], [1.562, 1.554], [1.562, 1.557]]}, "largest_move_in_the_slab_but_for_H_ang": {"O": 0.09}, "shortest_distance_to_its_periodic_images_ang": 9.19}, "parts_of_the_energy_eV": {"straining_the_slab": 0.04, "straining_the_adsorbate": 0.06, "joining_the_two_in_those_shapes": -0.74}, "rVV10's_term_within_the_whole_eV": -0.25, "bader_charges_e": {"net_on_the_adsorbate's_atoms": -0.02, "at_its_closest_bonds_before_and_after": {"surface H (which had bonds to 1 O)": [0.62, 0.66], "adsorbate F (which had bonds to 1 S)": [-0.66, -0.66]}}, "dipole_of_the_free_adsorbate_debye": 0.59, "shift_of_the_vacuum_level_on_adsorption_eV": 0.07, "vibrations": {"about": "Harmonic and unscaled. The slab is fixed. Modes against the surface are rough, and those under 100 cm⁻¹ aren't listed.", "free_per_cm": [860, 828, 718, 537, 518, 509, 451, 339, 217], "adsorbed_per_cm": [861, 838, 669, 519, 492, 466, 432, 342, 235, 111], "change_of_zero_point_energy_on_adsorption_eV": 0.02}, "other_relaxed_structures": [{"binding": "No atom of it is within bonding distance of the surface, and it has no ordinary hydrogen bond.", "energy_from_the_same_zero_eV": -0.55}], "structure": {"about": "In Å, from the slab's nearest atom, with z along the outward normal.", "cell_ang": [[12.048, 0.0, 0.0], [-0.184, 12.041, 0.0], [0.0, 0.0, 32.0]], "adsorbate": ["S 1.95 -2.71 -0.15", "F 1.57 -2.40 1.32", "F 3.35 -2.04 -0.20", "F 1.28 -1.14 -0.52", "F 2.64 -4.11 0.37"], "nearest_atoms_of_the_slab": ["H 0.00 0.00 0.00", "O -0.60 -3.70 0.04", "O -0.68 0.68 0.07", "O 1.97 -0.01 -3.14", "H -0.89 -4.09 0.87", "O 3.19 -5.01 -2.47", "O 5.00 -5.97 -0.80", "O 2.70 -7.15 -0.86", "Si 3.79 -6.37 -1.78", "O 2.19 -2.69 -3.50", "O -1.07 -2.79 -2.33", "O -0.08 1.52 -2.40", "Si 1.55 -1.29 -4.08", "Si 1.43 1.52 -3.00", "O 6.45 -3.87 -0.79", "Si -0.60 1.98 -0.91", "Si 2.25 -4.32 -3.60", "Si -1.53 -3.92 -1.28", "O -0.07 -1.32 -4.17"]}}, "orbital_levels_from_the_vacuum_eV": {"about": "A thin slab's edges differ from a thick crystal's, and may be those of either face. An empty level within 1.2 eV of the vacuum is left out.", "r²SCAN+rVV10": {"clean_slab_over_the_whole_zone": {"highest_filled": -8.15, "lowest_empty": -1.94}, "free_adsorbate": {"highest_filled": -8.72, "lowest_empty": -3.04}, "with_the_adsorbate_on_the_mesh": {"highest_filled": -8.27, "lowest_empty": -3.05, "shares_of_those_on_the_adsorbate": [0.0, 0.91]}}, "HSE06": {"clean_slab_over_the_whole_zone": {"highest_filled": -9.09, "lowest_empty": -1.75}, "free_adsorbate": {"highest_filled": -9.65, "lowest_empty": -2.61}, "with_the_adsorbate_on_the_mesh": {"highest_filled": -9.22, "lowest_empty": -2.58, "shares_of_those_on_the_adsorbate": [0.0, 0.9]}}}, "runs_below": "They are those on the slab with its adsorbate, and any that ran out of memory. The references' had like inputs, and are left out with their warnings. The first steps were stopped after six on purpose, which the DFT code can call a failure.", "run_times": ["relaxations with a learned potential, and not DFT (106 atoms): 32 s on one shared H100.", "search for poses with the learned potential PET-MAD-S 1.6.0 and D3 (106 atoms): 1,005 s on 16 vCPUs (Intel Xeon).", "r²SCAN+rVV10 first steps from several poses in the DFT code, 3 runs (106 atoms): 141 to 292 s each on 8 vCPUs (AMD EPYC).", "r²SCAN+rVV10 relaxation, 4 runs (106 atoms): 61 to 190 s each on 8 vCPUs (AMD EPYC).", "r²SCAN+rVV10 forces at displaced structures, for vibrations, in the DFT code (106 atoms): 1,190 s on 8 vCPUs (Intel Xeon).", "r²SCAN+rVV10 single point, 2 runs (106 atoms): 84 to 146 s each on 8 vCPUs (AMD EPYC).", "rev-vdW-DF2 and RPBE single points (106 atoms): 25 s on 8 vCPUs (AMD EPYC).", "HSE06 single point (106 atoms): 11 s on one H200.", "ωB97M-V single point (106 atoms): 22 s on one H200."]}